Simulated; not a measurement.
{"fragment": "NO", "formula": "NO", "face": "Ir(100)", "about": "Part of a network of reactions for the thermal atomic layer deposition of Ir on itself. The slab was cut from the crystal at rev-vdW-DF2's lattice (a = 3.859 Å), and is 7.7 Å thick, with its lowest 60% of atoms held. In rev-vdW-DF2 its surface energy is 22% above that of the lowest face that was tried, (111). In rev-vdW-DF2's tests of this slab with Cl, CO and an adatom, a finer k-mesh than the energies' moved an energy of adsorption by up to 0.009 eV (0.5%), a wider cell (where the site was the same) by 0.02 eV (0.9%), and more held layers by 0.06 eV (3.3%), where the percentages are of those energies' mean size. This face is as it was cut. A real clean Ir(100) takes on a denser, nearly hexagonal top layer, which many adsorbates undo, and which wasn't calculated.", "method": "Plane-wave PAW DFT. rev-vdW-DF2 made the structures and vibrations, from starts that learned potentials proposed, and r²SCAN+rVV10, optB88-vdW and RPBE are single points on those structures. optB88-vdW is close kin to rev-vdW-DF2, so their agreement shows little, and RPBE has no dispersion, so it binds large fragments too weakly. A star marks what is adsorbed. Each fragment is alone in its cell on a clean face, where a film that grows is crowded and rough. Energies are electronic, with no zero-point energy unless they say so. The slab is Ir80, with its lowest 48 atoms held, in a cell of 1.19 nm² by 25 Å, with a dipole correction. Its k-mesh is 2×2 shifted for structures and 3×3 shifted for energies, which are extrapolated from a Gaussian smearing of 0.2 eV. Each energy had a search for lower electronic states. rev-vdW-DF2's also tested for a magnet, and the other methods have spin only where it found one. Free molecules and solids were relaxed in rev-vdW-DF2 too, in cells and meshes of their own, and each method has one cutoff for them and the slab. Atoms count as bonded within 1.22 times the sum of their covalent radii plus 0.1 Å, and hollows of different stacking aren't told apart. Wavenumbers are with the slab held still, so by the reduced mass the stretch of a bond to one of its atoms is too low, by up to about half where that atom is much the lighter.", "search": "The learned potential PET-MAD relaxed 40 starts, which were made by docking it at random sites. It then tried 16 changes to the lowest. Another learned potential relaxed 48 more starts. DFT relaxed 3 of the proposed structures.", "known_errors": ["Against 9 binding energies of H, O and small molecules on Ru, Rh and Ir, derived from measurements, the mean absolute error was 0.33 eV (29% of the mean size) in rev-vdW-DF2, 0.49 (43%) in r²SCAN+rVV10, 0.33 (29%) in optB88-vdW and 0.29 (25%) in RPBE. In rev-vdW-DF2, all of them were too strong. RPBE's error is mostly that of NH₃ and two alkanes, which it binds too weakly or not at all. In rev-vdW-DF2, 7 differences between them of over 0.2 eV (0.61 on average) were 25% off, and 100% had the right sign. So rev-vdW-DF2 missed our pass mark (0.2 eV and 25%, with differences under 50% off and 85% right in sign). Trends between faces are barely tested. No measured case had a halogen, a precursor or a large ligand, or was on Mo or a compound.", "A random 75 early fragments were searched again, about three times as hard and from another seed. In rev-vdW-DF2 that found a state over 0.1 eV lower (3% of a mean formation energy) in 6 of them, by at most 0.8 eV. The larger ones among them had had about 50 to 65 starts on PET-MAD, where later ones have 112."], "adsorption_energy_eV": {"reaction": "NO(g) → NO*", "unpaired_electrons_in_the_gas": 1, "rev-vdW-DF2": -2.6, "r²SCAN+rVV10": -2.65, "optB88-vdW": -2.54, "RPBE": -2.0, "range": "0.65 eV, 27% of their mean size (0.11 eV without RPBE)", "signs": "agree"}, "formation_energy_eV": {"reaction": "NH3(g) + H2O(g) → NO* + 2.5 H2(g)", "rev-vdW-DF2": 1.61, "r²SCAN+rVV10": 1.81, "optB88-vdW": 1.55, "RPBE": 2.09, "range": "0.54 eV, 31% of their mean size (0.26 eV without RPBE)", "signs": "agree"}, "desorption": {"about": "Whole, by detailed balance with an ideal gas, assuming that every collision sticks with no barrier, on 15 sites a nm². It may react sooner. The adsorbate's atoms vibrate harmonically on a rigid slab, with imaginary modes and those under 50 cm⁻¹ raised to that, which understates the entropy of what is loosely bound.", "°C": [200, 300, 400], "rev-vdW-DF2_zero_point_change_on_adsorbing_eV": 0.07, "free_energy_of_adsorption_at_10_Pa_eV": {"rev-vdW-DF2": [-1.37, -1.12, -0.87], "r²SCAN+rVV10": [-1.42, -1.17, -0.93], "optB88-vdW": [-1.31, -1.06, -0.82], "RPBE": [-0.77, -0.52, -0.28]}, "log10_rate_constant_per_s": {"rev-vdW-DF2": [-10.4, -5.7, -2.5], "r²SCAN+rVV10": [-10.9, -6.2, -2.8], "optB88-vdW": [-9.8, -5.2, -2.0], "RPBE": [-4.0, -0.5, 2.0], "range": [6.9, 5.7, 4.8], "range_without_RPBE": [1.1, 1.0, 0.8]}}, "in_rev-vdW-DF2": {"bonded": "N to 2 Ir", "bonds_to_the_slab_Å": {"N1–Ir(s)": [1.98, 1.98]}, "own_bonds_Å": {"N1–O2": 1.19}, "bader_charge_e": -0.39, "bader_charges_e": {"N1": -0.04, "O2": -0.35}, "work_function_eV": {"clean": 5.81, "with_it": 5.89}, "d_band_centre_of_the_bonded_atoms_when_clean_eV": -2.02, "largest_move_of_a_slab_atom_Å": 0.11, "wavenumbers_cm-1": "72 197 341 377 474 1572", "poses_and_their_eV_above_it_on_the_structures_mesh": [["N to 2 Ir", 0.0], ["N to 1 Ir", 0.12], ["N to 2 Ir; O to 2 Ir", 0.21]], "structure_Å": "N1 0.00 0.00 1.52; O2 0.00 0.00 2.71; Ir(s) 0.00 -1.39 0.11; Ir(s) 0.00 1.39 0.11"}, "run_times": ["a search for a fragment's poses with the learned potential PET-MAD (82 atoms): 122 s on 16 vCPUs (Intel Xeon).", "relaxations with a learned potential, and not DFT (82 atoms): 7 s on one shared H100.", "rev-vdW-DF2 relaxation of a slab, 4 runs (80 to 82 atoms): 58 to 115 s each on 16 vCPUs (AMD EPYC, Intel Xeon).", "rev-vdW-DF2 single point on a slab, with a search for lower electronic states, 3 runs (80 to 82 atoms): 29 to 814 s each on 16 vCPUs (AMD EPYC, Intel Xeon).", "r²SCAN+rVV10 single point on a slab, with a search for lower electronic states, 2 runs (80 to 82 atoms): 193 to 383 s each on 16 vCPUs (AMD EPYC, Intel Xeon).", "optB88-vdW single point on a slab, with a search for lower electronic states, 2 runs (80 to 82 atoms): 49 to 133 s each on 16 vCPUs (AMD EPYC, Intel Xeon).", "RPBE single point on a slab, with a search for lower electronic states, 2 runs (80 to 82 atoms): 56 to 136 s each on 16 vCPUs (AMD EPYC, Intel Xeon).", "rev-vdW-DF2 force constants of an adsorbate by finite differences in the DFT code (82 atoms): 553 s on 16 vCPUs (Intel Xeon)."]}